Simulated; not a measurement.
{"reaction": "GaCl(NMe2)2 → GaCl(NMe2) + NMe2", "what": "Loss of NMe2 from chlorobis(dimethylamido)gallium as a radical, in the gas", "ligands": {"NMe2": "dimethylamido"}, "about": "Each species is calculated as one uncharged molecule in vacuum, in its lowest form found, whatever its form in a real solid, liquid or vapour. Molecules are chosen to fill series, and some have never been made.", "series": ["Loss of NMe2 from MCl(NMe2)2 as a radical, in the gas", "Loss of X from GaClX2 as a radical, in the gas", "Loss of NMe2 from Ga(NMe2)2Z as a radical, in the gas", "Loss of NMe2 from Ga(NMe2)ₙCl₃₋ₙ as a radical, in the gas"], "method": {"program": "The DFT code, in Gaussian basis sets, with all electrons and scalar relativity (X2C).", "structures": "Shapes, conformers and spins were searched with the learned potential OrbMol-v2. The lowest few of each spin were then relaxed in PBE0-D3(BJ), which also gave the harmonic vibrations. That used x2c-TZVPPall on C and H, and the energies' basis on other atoms.", "energies": "Single points on those structures, each with a search for lower electronic states, in x2c-TZVPPall (quadruple zeta from K on) with added diffuse functions, and with no counterpoise correction. Open shells are unrestricted, and so is a singlet where that lowers it. Each species has the spin that is lowest in ωB97M-V, which is the main method. ωB97M(2) is a double hybrid.", "CCSD(T)": "On restricted Hartree–Fock orbitals, in x2c-TZVPPall, plus MP2's change on going to x2c-QZVPPall with added diffuse functions. Hf to Hg instead have cc-pwCVTZ-PP and cc-pwCVQZ-PP, with core potentials. The valence is correlated, with any shells just under it, and the rest is frozen. It isn't extrapolated to a complete basis.", "thermal_terms": "An ideal gas at 1 bar, of rigid rotors with PBE0-D3(BJ)'s unscaled harmonic vibrations. The entropy of modes under about 100 cm⁻¹ is damped by Grimme's formula. Only one conformer counts, so entropies and free energies of floppy molecules are rough. All the methods share these terms, and the spin–orbit shift.", "charges_and_bond_orders": "Intrinsic charges and spin populations come from the DFT code's own form of intrinsic atomic orbitals, and bond orders are Wiberg–Mayer indices in similar orbitals.", "spin_orbit_coupling": "Only degenerate radicals' first-order lowering is counted, from their PBE0 orbitals, or for a free atom from the DFT code's built-in PBE atom."}, "check_against_measurements": "This reaction counts as unchecked, as the check had too few cases like it. On 36 measured main-group bond enthalpies (nearly all to H, halogens or alkyls, and none of them to Ga or In), ωB97M-V is off by a mean of 10 kJ/mol (3.1%), and passes the marks that were set beforehand.", "check_of_the_search": "Of 139 random reactions that were searched again, with 2.5 times the effort and other random starts, 0 of 263 species and 2 of 32 saddles came out over 4 kJ/mol lower. The largest fall in a barrier was 41 kJ/mol (13%). The reaction enthalpies moved by a mean of 0.1 kJ/mol (0.04%). That leaves out 1 whose repeat hadn't ended.", "products_less_reactants": {"enthalpy_at_298_K_kJ_per_mol": {"ωB97M-V": 303.7, "PBE0-D3(BJ)": 289.5, "r²SCAN-D4": 275.4, "ωB97M(2)": 312.7, "CCSD(T)": 316.1}, "agreement": "The 5 values agree on its sign. They span 41 kJ/mol, or 13% of ωB97M-V's.", "its_parts_kJ_per_mol": {"ωB97M-V electronic energy": 316.6, "spin–orbit shift": 0.0, "PBE0-D3(BJ) zero-point energy": -14.8, "heating to 298 K": 1.9}, "PBE0-D3(BJ)_entropy_at_298_K_J_per_mol_K": 192, "ωB97M-V_Gibbs_energy_at_1_bar_kJ_per_mol": {"298 K": 246, "500 K": 207, "700 K": 168}, "D3(BJ)_dispersion's_part_of_PBE0's_value_kJ_per_mol": 11.9}, "the_broken_bond_in_PBE0-D3(BJ)": {"ligand": "NMe2", "distances_Å": {"Ga–N": 1.8}, "bond_order": 0.96, "relaxed_force_constant_N_per_m": 389, "ligand's_intrinsic_charge_e": -0.28, "ligand's_Bader_charge_e": -0.51, "electronic_energy_to_part_the_unrelaxed_fragments_kJ_per_mol": 305, "their_relaxation_afterwards_kJ_per_mol": {"the rest": -3, "the ligand": -2}}, "ceilings_on_the_rate": {"method": "A rough ceiling, as no path was searched: the equilibrium constant, times the rate at which the two products would rejoin if every collision of hard spheres 5 Å across did so, and at most kT/h. A barrier to rejoining, a change of spin or the need to line up makes the real rate lower, perhaps by powers of ten. It's the forward rate alone, in the high-pressure limit, so a small molecule at a reactor's pressure can be far slower, and a surface far faster. The rates aren't checked against measurements, and an error of 10 kJ/mol changes one 8-fold at 300 °C. The methods share their entropies, whose error can be tenfold too, and isn't in the spread.", "200 °C": {"log10_of_the_rate_per_s": {"ωB97M-V": -13.6, "PBE0-D3(BJ)": -12.0, "r²SCAN-D4": -10.5, "ωB97M(2)": -14.6, "CCSD(T)": -15.0}, "spread_across_methods_in_powers_of_ten": 4.5, "in_ωB97M-V": {"set_by": "the products' parting", "ΔH_kJ_per_mol": 302, "log10_of_the_prefactor_of_exp(−ΔH/RT)_per_s": 19.8}}, "300 °C": {"log10_of_the_rate_per_s": {"ωB97M-V": -7.8, "PBE0-D3(BJ)": -6.5, "r²SCAN-D4": -5.2, "ωB97M(2)": -8.6, "CCSD(T)": -8.9}, "spread_across_methods_in_powers_of_ten": 3.7, "in_ωB97M-V": {"set_by": "the products' parting", "ΔH_kJ_per_mol": 301, "log10_of_the_prefactor_of_exp(−ΔH/RT)_per_s": 19.7}}, "400 °C": {"log10_of_the_rate_per_s": {"ωB97M-V": -3.7, "PBE0-D3(BJ)": -2.6, "r²SCAN-D4": -1.5, "ωB97M(2)": -4.4, "CCSD(T)": -4.7}, "spread_across_methods_in_powers_of_ten": 3.2, "in_ωB97M-V": {"set_by": "the products' parting", "ΔH_kJ_per_mol": 300, "log10_of_the_prefactor_of_exp(−ΔH/RT)_per_s": 19.6}}}, "species": [{"species": "GaCl(NMe2)2", "name": "chlorobis(dimethylamido)gallium", "formula": "C4H12ClGaN2", "spin": "singlet", "starts_relaxed": {"by the learned potential": 32, "by DFT, until clearly higher": 1}, "in_PBE0-D3(BJ)": {"bonds_to_the_centre": [{"ligand": "Cl", "count": 1, "distances_Å": {"Ga–Cl": 2.145}, "bond_order": 0.93, "relaxed_force_constant_N_per_m": 225, "ligand's_intrinsic_charge_e": -0.35}, {"ligand": "NMe2", "count": 2, "distances_Å": {"Ga–N": 1.799}, "bond_order": 0.96, "relaxed_force_constant_N_per_m": 389, "ligand's_intrinsic_charge_e": -0.28}], "angles_degrees": {"Cl–Ga–N": [116], "N–Ga–N": [128]}, "centre's_charge_e": {"intrinsic": 0.9, "Bader": 1.64}, "dipole_moment_D": 2.58, "highest_filled_level_eV": -6.14, "orbital_gap_eV": 5.68, "zero_point_energy_kJ_per_mol": 434.5, "entropy_at_298_K_J_per_mol_K": 458, "strongest_harmonic_infrared_bands_[cm⁻¹,km/mol]": [[1017, 208], [1247, 113], [1315, 70], [2981, 438], [3014, 179]], "atoms_Å": "Ga 0.000 0.000 0.000; Cl -1.924 0.925 0.209; C -0.362 -1.426 2.434; N 0.409 -1.248 1.230; C 1.512 -2.166 1.120; H 0.247 -1.250 3.331; H -1.207 -0.738 2.460; H -0.758 -2.449 2.502; H 2.010 -2.077 0.154; H 1.166 -3.205 1.211; H 2.264 -2.003 1.905; C 2.402 0.278 -1.550; N 1.001 0.566 -1.384; C 0.458 1.376 -2.445; H 2.807 -0.246 -0.683; H 2.980 1.205 -1.668; H 2.594 -0.339 -2.439; H -0.593 1.601 -2.262; H 0.996 2.330 -2.530; H 0.533 0.869 -3.417"}}, {"species": "GaCl(NMe2)", "name": "chloro(dimethylamido)gallium", "formula": "C2H6ClGaN", "spin": "doublet", "⟨S²⟩_in_ωB97M-V": 0.753, "starts_relaxed": {"by the learned potential": 24, "by DFT, until clearly higher": 1}, "in_PBE0-D3(BJ)": {"bonds_to_the_centre": [{"ligand": "Cl", "count": 1, "distances_Å": {"Ga–Cl": 2.17}, "bond_order": 0.99, "relaxed_force_constant_N_per_m": 198, "ligand's_intrinsic_charge_e": -0.33}, {"ligand": "NMe2", "count": 1, "distances_Å": {"Ga–N": 1.819}, "bond_order": 1.04, "relaxed_force_constant_N_per_m": 345, "ligand's_intrinsic_charge_e": -0.25}], "angles_degrees": {"Cl–Ga–N": [117]}, "centre's_charge_e": {"intrinsic": 0.58, "Bader": 1.07}, "centre's_intrinsic_spin_population": 0.77, "dipole_moment_D": 2.63, "highest_filled_level_eV": -6.45, "orbital_gap_eV": 3.15, "zero_point_energy_kJ_per_mol": 216.9, "entropy_at_298_K_J_per_mol_K": 370, "strongest_harmonic_infrared_bands_[cm⁻¹,km/mol]": [[382, 60], [1000, 106], [1237, 56], [2987, 190], [3024, 77]], "atoms_Å": "Ga 0.000 0.000 0.000; Cl -1.037 -0.752 1.752; C 0.955 2.440 -1.168; N 0.277 1.796 -0.073; C -0.161 2.699 0.963; H 0.310 3.180 -1.659; H 1.258 1.710 -1.921; H 1.858 2.964 -0.828; H 0.689 3.237 1.405; H -0.858 3.448 0.565; H -0.668 2.156 1.761"}}, {"species": "NMe2", "name": "dimethylaminyl radical", "formula": "C2H6N", "smiles": "C[N]C", "spin": "doublet", "⟨S²⟩_in_ωB97M-V": 0.754}], "run_times": ["search over shapes, conformers and spins, with the learned potential OrbMol-v2, 3 runs (9 to 20 atoms): 11 to 135 s each on 4 vCPUs (AMD EPYC).", "PBE0-D3(BJ) relaxations and vibrations, in the DFT code (20 atoms): 185 s on 8 vCPUs (AMD EPYC).", "single points in four functionals, with PBE0's charges and bond orders, in the DFT code (20 atoms): 121 s on 8 vCPUs (AMD EPYC).", "PBE0-D3(BJ) relaxations and vibrations, in the DFT code, 2 runs (9 to 11 atoms): 16 to 170 s each on 4 vCPUs (AMD EPYC).", "single points in four functionals, with PBE0's charges and bond orders, in the DFT code, 2 runs (9 to 11 atoms): 31 to 106 s each on 4 vCPUs (AMD EPYC).", "CCSD(T) in a triple-zeta basis, and MP2 in a quadruple-zeta one, in the DFT code (20 atoms): 285 s on 32 vCPUs (AMD EPYC).", "CCSD(T) in a triple-zeta basis, and MP2 in a quadruple-zeta one, in the DFT code (11 atoms): 172 s on 16 vCPUs (AMD EPYC).", "CCSD(T) in a triple-zeta basis, and MP2 in a quadruple-zeta one, in the DFT code (9 atoms): 28 s on 8 vCPUs (AMD EPYC).", "PBE0-D3(BJ) single points of the two unrelaxed fragments, in the DFT code (11 atoms): 12 s on 4 vCPUs (AMD EPYC)."]}